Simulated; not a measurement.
{"material": "amorphous Ge₂Nb₂O₉ on monolayer WSe₂", "family": "amorphous insulators on monolayer channels", "design": {"channel": "WSe2", "host": "Ge", "guest": "Nb", "share": 0.5, "nitrogen": 0}, "what": "one periodic stack of amorphous Ge₂Nb₂O₉ and monolayer WSe₂, with two interfaces", "formula": "Nb20W12Ge20H8O94Se24", "method": "A stack is periodic, with one perfect trigonal prismatic sheet of 12 formula units between the two faces of a film of the insulator. The film was melted and quenched alone by the learned potential PET-MAD, with every mass set to 25 u, and four hydrogens on each face, which extra anions balance (two H₂O in an oxide). Restraints kept it within 21 Å, the anions apart, and each hydrogen on an anion near its face. That potential, with D3's dispersion, laid the sheet on the film and set the stack's height. Then r²SCAN+rVV10 relaxed its atoms for up to about eight steps at Γ, and r²SCAN at one other k-point lined up the sheet and the film's middle by the potentials at their atoms. The insulator's edges are medians over 6 cells of the glass alone, which PET-MAD quenched and r²SCAN relaxed. They are from PBE0 with 1/ε∞ of exact exchange, in one snapshot of PET-MAD's zero-point and 300 K vibrations. The sheet is cut from the 2H crystal, as r²SCAN+rVV10 relaxes that. Its edges are the free sheet's in HSE06, each moved as spin–orbit coupling moves r²SCAN's. The code is our DFT code, but for the crystal, the spin–orbit shifts and the glass's ε∞, which are VASP's.", "check_against_measurements": {"summary": "This method failed its check, against 20 barriers for holes by photoemission on MoS₂ and WS₂ of one or more layers. A change of insulator was 1.31 eV off (root mean square), where 0.5 was allowed and predicting no change gives 1.28. The values were 1.0 eV off, and the worst, one each of TiO₂ and ZnO, 2.5 eV. Three changes of channel on silica were 0.95 eV off, against 0.57. Six conduction edges by internal photoemission were from 0.4 eV too low to 1.4 eV too high. These figures are from before hydrogen was tethered to the anions in the melt. The channel's gap, which the barrier for electrons subtracts, is unchecked, as are the density, the permittivity and the bonds.", "properties": {}}, "caveats": ["The barriers rest on the dipoles of the film's faces, which the potential and the assumed amount of hydrogen set, and the standard errors leave that out. The potential feels no long-range field, and nothing keeps a film unpolarised. So a stack's barriers are for the film's middle, between faces whose own can differ by 2 eV. An insulator that is grown on a sheet may meet it quite differently, and its screening of the sheet's gap isn't included.", "A stack has a gap if r²SCAN gives it over 0.3 eV at its one k-point. The others are averaged in, and the mean is unsound if they are the majority.", "By our own rule, a cell is partly crystallised if its cations' strongest Bragg peak is over half a perfect crystal's. Glassy ones have 0.15 to 0.4 of it, and some lie between.", "The hybrid's gaps of these glasses can miss those of real films by about 2 eV either way. Silica's is 9.9 eV against a measured 8.9 (Afanas'ev and Stesmans, 2000).", "The quick quench leaves defects in some films, such as molecules of water, or silicon with under four anions."], "this_stack": {"electron_barrier_ev": 0.414, "hole_barrier_ev": 4.053, "r2scan_gap_at_one_k_point_ev": 1.265}, "mean_of_all_stacks": {"electron_barrier_ev": -0.117, "hole_barrier_ev": 4.583, "percent_with_a_gap": 100.0}, "partly_crystallised": false, "strongest_bragg_peak_of_the_cations": 0.243, "closest_pair_across_without_hydrogen": {"atoms": "Se–O", "angstrom": 3.02}, "hydrogens_on_no_anion": 0, "oxygens_with_two_or_more_hydrogens": 2, "quench_ps": 14.7, "structure_from_learned_potential": {"lattice_angstrom": [[11.424, 0.0, 0.0], [-5.712, 9.894, 0.0], [0.0, 0.0, 28.657]], "sites_fractional": [["W", 0.1635, 0.6641, 0.0606], ["Se", 0.8298, 0.3313, 0.003], ["Se", 0.8308, 0.3316, 0.1188], ["W", 0.3301, 0.9977, 0.0608], ["Se", 0.9968, 0.6644, 0.0025], ["Se", 0.9962, 0.6633, 0.1181], ["W", 0.1636, 0.1656, 0.0606], ["Se", 0.8298, 0.8307, 0.003], ["Se", 0.8305, 0.8311, 0.1191], ["W", 0.3303, 0.4976, 0.0608], ["Se", 0.9966, 0.1641, 0.0026], ["Se", 0.997, 0.165, 0.1187], ["W", 0.4969, 0.8306, 0.0611], ["Se", 0.164, 0.4977, 0.0025], ["Se", 0.1632, 0.4976, 0.1186], ["W", 0.4969, 0.3315, 0.0611], ["Se", 0.1631, 0.9978, 0.003], ["Se", 0.1633, 0.9989, 0.1182], ["W", 0.6634, 0.6642, 0.0612], ["Se", 0.331, 0.3315, 0.0026], ["Se", 0.3298, 0.3312, 0.119], ["W", 0.8305, 0.9975, 0.061], ["Se", 0.4974, 0.6645, 0.0029], ["Se", 0.4963, 0.6641, 0.1192], ["W", 0.6639, 0.1648, 0.0611], ["Se", 0.3311, 0.8307, 0.0031], ["Se", 0.3297, 0.8315, 0.1184], ["W", 0.8294, 0.4975, 0.0607], ["Se", 0.4971, 0.164, 0.0035], ["Se", 0.4966, 0.1641, 0.119], ["W", 0.9961, 0.8307, 0.0608], ["Se", 0.6631, 0.4977, 0.003], ["Se", 0.6636, 0.4978, 0.1192], ["W", 0.997, 0.3312, 0.0605], ["Se", 0.6638, 0.9977, 0.0032], ["Se", 0.6638, 0.9979, 0.119], ["O", 0.7156, 0.6707, 0.4653], ["Ge", 0.3997, 0.029, 0.4825], ["O", 0.3491, 0.4208, 0.5836], ["O", 0.8423, 0.543, 0.7455], ["O", 0.7837, 0.9716, 0.8439], ["O", 0.316, 0.6748, 0.6048], ["O", 0.6926, 0.0039, 0.3597], ["O", 0.9072, 0.8056, 0.7133], ["Nb", 0.4132, 0.3785, 0.6418], ["O", 0.3949, 0.6256, 0.5094], ["Nb", 0.5601, 0.3749, 0.8551], ["O", 0.2747, 0.6874, 0.219], ["O", 0.2276, 0.5079, 0.8448], ["O", 0.3901, 0.7593, 0.7176], ["O", 0.7741, 0.8981, 0.5452], ["Ge", 0.7829, 0.6571, 0.739], ["Nb", 0.0718, 0.6146, 0.4109], ["O", 0.9833, 0.9924, 0.3082], ["O", 0.1415, 0.5829, 0.7533], ["O", 0.9539, 0.7861, 0.6162], ["O", 0.9334, 0.1726, 0.559], ["O", 0.5061, 0.2239, 0.8961], ["O", 0.2302, 0.8335, 0.2906], ["O", 0.5438, 0.6827, 0.5849], ["O", 0.2133, 0.9403, 0.5711], ["O", 0.6269, 0.236, 0.6063], ["O", 0.3875, 0.5467, 0.7674], ["O", 0.3363, 0.2815, 0.6999], ["O", 0.162, 0.7993, 0.3807], ["O", 0.0597, 0.2258, 0.7209], ["Nb", 0.3208, 0.8016, 0.3411], ["Nb", 0.4897, 0.6612, 0.714], ["Ge", 0.3871, 0.7387, 0.4723], ["O", 0.8889, 0.333, 0.7302], ["O", 0.9791, 0.8061, 0.5156], ["Nb", 0.99, 0.3078, 0.6792], ["O", 0.2428, 0.9852, 0.4538], ["O", 0.2333, 0.6295, 0.3582], ["Nb", 0.743, 0.1817, 0.585], ["O", 0.4948, 0.1881, 0.2677], ["Ge", 0.9553, 0.8917, 0.6601], ["O", 0.0744, 0.6577, 0.5713], ["O", 0.3739, 0.0641, 0.822], ["Nb", 0.3875, 0.2296, 0.3113], ["O", 0.591, 0.4485, 0.6287], ["O", 0.3526, 0.2054, 0.614], ["O", 0.2192, 0.7487, 0.8349], ["O", 0.122, 0.8298, 0.2047], ["Ge", 0.0817, 0.1475, 0.3353], ["Ge", 0.6466, 0.9424, 0.3027], ["O", 0.7694, 0.5467, 0.5377], ["O", 0.9937, 0.1766, 0.4681], ["O", 0.784, 0.7051, 0.7982], ["Ge", 0.0531, 0.7996, 0.5689], ["Ge", 0.2882, 0.1141, 0.5635], ["O", 0.768, 0.3884, 0.277], ["Nb", 0.7386, 0.1046, 0.8617], ["O", 0.842, 0.1999, 0.644], ["O", 0.5053, 0.7456, 0.4304], ["O", 0.705, 0.0994, 0.5198], ["O", 0.0802, 0.8977, 0.8434], ["O", 0.2225, 0.2377, 0.3], ["Nb", 0.163, 0.971, 0.3957], ["O", 0.6742, 0.5129, 0.8876], ["Ge", 0.6528, 0.2187, 0.2867], ["Ge", 0.8963, 0.5415, 0.301], ["O", 0.6565, 0.3688, 0.8033], ["O", 0.9709, 0.8572, 0.383], ["O", 0.4255, 0.8952, 0.4973], ["Ge", 0.1595, 0.7311, 0.242], ["Ge", 0.3645, 0.5821, 0.5686], ["O", 0.4395, 0.3864, 0.2524], ["Nb", 0.8438, 0.8154, 0.3312], ["Nb", 0.834, 0.3982, 0.7802], ["O", 0.995, 0.2298, 0.3525], ["O", 0.1143, 0.031, 0.671], ["O", 0.7647, 0.2192, 0.8121], ["O", 0.0127, 0.581, 0.2557], ["O", 0.4862, 0.3579, 0.3484], ["O", 0.8442, 0.3583, 0.5636], ["Nb", 0.7424, 0.4402, 0.594], ["O", 0.4214, 0.143, 0.526], ["O", 0.7035, 0.747, 0.3749], ["Ge", 0.8464, 0.6571, 0.4917], ["Nb", 0.1961, 0.9625, 0.7966], ["O", 0.6237, 0.9809, 0.6017], ["O", 0.6092, 0.7973, 0.6724], ["Nb", 0.9677, 0.2566, 0.417], ["Ge", 0.1696, 0.1619, 0.712], ["O", 0.8174, 0.7791, 0.8862], ["O", 0.6193, 0.7985, 0.77], ["Ge", 0.1474, 0.5809, 0.814], ["O", 0.2244, 0.6852, 0.4506], ["O", 0.9505, 0.5329, 0.3563], ["Ge", 0.3845, 0.5291, 0.8264], ["O", 0.6209, 0.5917, 0.7191], ["O", 0.6214, 0.2066, 0.3479], ["O", 0.284, 0.9392, 0.91], ["O", 0.8472, 0.6683, 0.3024], ["O", 0.1689, 0.4533, 0.5524], ["O", 0.1795, 0.1668, 0.5409], ["Nb", 0.1226, 0.2823, 0.5703], ["O", 0.6892, 0.093, 0.2693], ["O", 0.8553, 0.5162, 0.6384], ["Nb", 0.6121, 0.0928, 0.3946], ["O", 0.201, 0.8511, 0.7496], ["Ge", 0.1514, 0.6304, 0.6196], ["O", 0.4711, 0.8328, 0.2997], ["O", 0.1148, 0.2724, 0.6343], ["O", 0.7283, 0.8533, 0.289], ["Ge", 0.6707, 0.7725, 0.4332], ["O", 0.9721, 0.4854, 0.8249], ["O", 0.054, 0.4381, 0.4259], ["O", 0.0751, 0.4764, 0.6511], ["O", 0.7886, 0.2046, 0.4239], ["O", 0.297, 0.0619, 0.3489], ["O", 0.4407, 0.9275, 0.3863], ["O", 0.1678, 0.0912, 0.7669], ["O", 0.5498, 0.0081, 0.8802], ["O", 0.5249, 0.6675, 0.8542], ["O", 0.9398, 0.617, 0.4495], ["O", 0.1635, 0.7383, 0.6654], ["O", 0.8384, 0.1968, 0.908], ["O", 0.1312, 0.1222, 0.3914], ["O", 0.4053, 0.3923, 0.8421], ["Ge", 0.229, 0.7339, 0.7197], ["O", 0.3949, 0.5282, 0.6696], ["O", 0.5287, 0.1322, 0.4439], ["Nb", 0.8251, 0.041, 0.5074], ["O", 0.7688, 0.9422, 0.4489], ["O", 0.8495, 0.9428, 0.6362], ["Nb", 0.6913, 0.7881, 0.8236], ["Ge", 0.427, 0.0541, 0.8785], ["Nb", 0.6674, 0.85, 0.6107], ["H", 0.5357, 0.4446, 0.2479], ["H", 0.1401, 0.9107, 0.2212], ["H", 0.3596, 0.7396, 0.2356], ["H", 0.4027, 0.4446, 0.2589], ["H", 0.7832, 0.6818, 0.8907], ["H", 0.2309, 0.755, 0.8684], ["H", 0.2029, 0.9278, 0.8941], ["H", 0.91, 0.8183, 0.8743]]}, "structure_after_r2scan": {"lattice_angstrom": [[11.424, 0.0, 0.0], [-5.712, 9.894, 0.0], [0.0, 0.0, 28.657]], "sites_fractional": [["W", 0.1408, 0.6471, 0.0617], ["Se", 0.8068, 0.3145, 0.0034], ["Se", 0.8078, 0.3142, 0.1203], ["W", 0.3073, 0.981, 0.0616], ["Se", 0.9737, 0.6473, 0.0035], ["Se", 0.9732, 0.6459, 0.1197], ["W", 0.1407, 0.1486, 0.0615], ["Se", 0.8072, 0.8138, 0.0039], ["Se", 0.808, 0.8145, 0.1205], ["W", 0.3074, 0.4812, 0.0616], ["Se", 0.9738, 0.1473, 0.0032], ["Se", 0.9745, 0.1483, 0.12], ["W", 0.4748, 0.8144, 0.062], ["Se", 0.1406, 0.4808, 0.0031], ["Se", 0.1401, 0.4802, 0.1198], ["W", 0.4742, 0.3143, 0.062], ["Se", 0.1399, 0.9808, 0.0035], ["Se", 0.1411, 0.983, 0.1195], ["W", 0.6409, 0.6476, 0.0622], ["Se", 0.3082, 0.3148, 0.0033], ["Se", 0.3073, 0.3149, 0.1199], ["W", 0.808, 0.981, 0.062], ["Se", 0.475, 0.6481, 0.0036], ["Se", 0.4735, 0.6473, 0.1203], ["W", 0.6415, 0.1477, 0.062], ["Se", 0.3081, 0.8137, 0.0038], ["Se", 0.3078, 0.8153, 0.1195], ["W", 0.8068, 0.48, 0.0619], ["Se", 0.4745, 0.1472, 0.0041], ["Se", 0.4742, 0.1472, 0.1202], ["W", 0.9739, 0.8141, 0.0621], ["Se", 0.6406, 0.481, 0.0038], ["Se", 0.6406, 0.4805, 0.1205], ["W", 0.9737, 0.3141, 0.0614], ["Se", 0.6415, 0.981, 0.0036], ["Se", 0.6416, 0.9811, 0.1203], ["O", 0.7272, 0.6791, 0.4658], ["Ge", 0.4047, 0.0311, 0.4838], ["O", 0.3539, 0.423, 0.5827], ["O", 0.8511, 0.5529, 0.7443], ["O", 0.7863, 0.98, 0.8399], ["O", 0.3255, 0.6819, 0.6043], ["O", 0.6986, 0.0015, 0.3621], ["O", 0.911, 0.8142, 0.7133], ["Nb", 0.4216, 0.3865, 0.6417], ["O", 0.3903, 0.6204, 0.5085], ["Nb", 0.5661, 0.3859, 0.8556], ["O", 0.2652, 0.6705, 0.2179], ["O", 0.2318, 0.5164, 0.8436], ["O", 0.3957, 0.7641, 0.7153], ["O", 0.7778, 0.9019, 0.5439], ["Ge", 0.7876, 0.6632, 0.7387], ["Nb", 0.0815, 0.6204, 0.4101], ["O", 0.9897, 0.9965, 0.3112], ["O", 0.1489, 0.5924, 0.7533], ["O", 0.9591, 0.7887, 0.6168], ["O", 0.9349, 0.1738, 0.5617], ["O", 0.5174, 0.2356, 0.8962], ["O", 0.2444, 0.8378, 0.2877], ["O", 0.5507, 0.6866, 0.5829], ["O", 0.2215, 0.9441, 0.5735], ["O", 0.6335, 0.2421, 0.607], ["O", 0.3913, 0.5507, 0.7661], ["O", 0.3417, 0.2884, 0.6994], ["O", 0.1669, 0.8038, 0.379], ["O", 0.065, 0.2305, 0.7213], ["Nb", 0.3278, 0.8046, 0.3397], ["Nb", 0.4957, 0.6673, 0.7139], ["Ge", 0.3959, 0.7455, 0.474], ["O", 0.8965, 0.3423, 0.7309], ["O", 0.9895, 0.8135, 0.5167], ["Nb", 0.9951, 0.315, 0.6812], ["O", 0.251, 0.9876, 0.4535], ["O", 0.2365, 0.6322, 0.3576], ["Nb", 0.7484, 0.1855, 0.5859], ["O", 0.5022, 0.1837, 0.2698], ["Ge", 0.9612, 0.897, 0.6599], ["O", 0.0815, 0.6613, 0.5709], ["O", 0.3797, 0.073, 0.8228], ["Nb", 0.3887, 0.2282, 0.3086], ["O", 0.5996, 0.4563, 0.6279], ["O", 0.3621, 0.2113, 0.6149], ["O", 0.2295, 0.7621, 0.8341], ["O", 0.101, 0.8112, 0.2066], ["Ge", 0.0876, 0.1533, 0.3375], ["Ge", 0.6553, 0.9442, 0.3045], ["O", 0.78, 0.552, 0.537], ["O", 0.0102, 0.1916, 0.4732], ["O", 0.7877, 0.7115, 0.7975], ["Ge", 0.0611, 0.8037, 0.5701], ["Ge", 0.2939, 0.1177, 0.5653], ["O", 0.7712, 0.391, 0.2786], ["Nb", 0.7448, 0.1135, 0.8613], ["O", 0.8486, 0.2079, 0.6449], ["O", 0.5267, 0.7708, 0.4347], ["O", 0.7111, 0.1034, 0.5201], ["O", 0.0852, 0.9027, 0.8417], ["O", 0.2259, 0.244, 0.3018], ["Nb", 0.1675, 0.9739, 0.3957], ["O", 0.6762, 0.5243, 0.8885], ["Ge", 0.6614, 0.2208, 0.2893], ["Ge", 0.9014, 0.5423, 0.3023], ["O", 0.6656, 0.3848, 0.8036], ["O", 0.976, 0.8607, 0.3851], ["O", 0.426, 0.8963, 0.5015], ["Ge", 0.1605, 0.7267, 0.2415], ["Ge", 0.3712, 0.5853, 0.5688], ["O", 0.4175, 0.3518, 0.2437], ["Nb", 0.8512, 0.8183, 0.332], ["Nb", 0.8399, 0.4089, 0.781], ["O", 0.0007, 0.2354, 0.3547], ["O", 0.1198, 0.0376, 0.6699], ["O", 0.7704, 0.2329, 0.813], ["O", 0.0216, 0.5765, 0.2596], ["O", 0.4924, 0.3531, 0.3456], ["O", 0.8492, 0.3612, 0.5631], ["Nb", 0.7498, 0.4448, 0.5937], ["O", 0.4241, 0.147, 0.5263], ["O", 0.7106, 0.7531, 0.3759], ["Ge", 0.8583, 0.6651, 0.4918], ["Nb", 0.2041, 0.9689, 0.7964], ["O", 0.6299, 0.9858, 0.6017], ["O", 0.6156, 0.8011, 0.6708], ["Nb", 0.9803, 0.2618, 0.42], ["Ge", 0.1756, 0.1673, 0.7116], ["O", 0.8198, 0.7908, 0.8846], ["O", 0.623, 0.8005, 0.7673], ["Ge", 0.1535, 0.5935, 0.8142], ["O", 0.2388, 0.6957, 0.4484], ["O", 0.9548, 0.5342, 0.3581], ["Ge", 0.3874, 0.5345, 0.8257], ["O", 0.6265, 0.596, 0.7174], ["O", 0.639, 0.2128, 0.3509], ["O", 0.293, 0.9492, 0.9111], ["O", 0.8582, 0.6725, 0.3039], ["O", 0.1692, 0.4578, 0.5566], ["O", 0.1814, 0.1662, 0.5438], ["Nb", 0.1256, 0.2855, 0.5717], ["O", 0.6994, 0.0959, 0.2722], ["O", 0.8635, 0.5184, 0.638], ["Nb", 0.6215, 0.0931, 0.3965], ["O", 0.2119, 0.8612, 0.748], ["Ge", 0.1593, 0.6328, 0.6189], ["O", 0.4811, 0.8316, 0.3022], ["O", 0.1204, 0.2765, 0.635], ["O", 0.7383, 0.8573, 0.2899], ["Ge", 0.6882, 0.786, 0.4342], ["O", 0.9784, 0.5, 0.8254], ["O", 0.0599, 0.4439, 0.4277], ["O", 0.084, 0.4819, 0.6519], ["O", 0.8, 0.202, 0.427], ["O", 0.2943, 0.0635, 0.3471], ["O", 0.4459, 0.9373, 0.384], ["O", 0.174, 0.0967, 0.7662], ["O", 0.5565, 0.0173, 0.8797], ["O", 0.5284, 0.6752, 0.8521], ["O", 0.9525, 0.6273, 0.4497], ["O", 0.1698, 0.7425, 0.6639], ["O", 0.8479, 0.2033, 0.9069], ["O", 0.1367, 0.1273, 0.3937], ["O", 0.409, 0.3987, 0.8413], ["Ge", 0.2348, 0.7409, 0.7185], ["O", 0.402, 0.5345, 0.6679], ["O", 0.5387, 0.131, 0.4466], ["Nb", 0.8349, 0.0496, 0.5082], ["O", 0.7965, 0.9554, 0.4481], ["O", 0.8559, 0.9471, 0.6344], ["Nb", 0.6952, 0.7957, 0.8223], ["Ge", 0.4347, 0.0651, 0.8796], ["Nb", 0.6732, 0.8541, 0.6097], ["H", 0.4973, 0.395, 0.2243], ["H", 0.1526, 0.9079, 0.2113], ["H", 0.3592, 0.7397, 0.2205], ["H", 0.3647, 0.3955, 0.2394], ["H", 0.7847, 0.6943, 0.8913], ["H", 0.2395, 0.7706, 0.8678], ["H", 0.211, 0.941, 0.8972], ["H", 0.9126, 0.8268, 0.8733]]}, "definitions": "The barrier for holes is the channel's valence edge less the insulator's, and that for electrons is the insulator's conduction edge less the channel's. By our own rule, the glass's valence edge passes over one filled level for every 20 anions, which in oxides usually puts it 0.2 to 0.7 eV under the highest, and with nitrogen can put it further. Its conduction edge passes over up to as many empty levels that are spread over fewer than ten atoms.", "run_times": ["r²SCAN and HSE06 on the channel in our DFT code, 2 runs (3 to 12 atoms): 24 to 45 s each on 16 vCPUs (AMD EPYC, Intel Xeon).", "melt, quench and vibrations of the glass with PET-MAD, 6 runs (104 atoms): 2,745 to 3,048 s each on 4 vCPUs (AMD EPYC).", "r²SCAN relaxation of the glass in our DFT code, 6 runs (104 atoms): 294 to 513 s each on 16 vCPUs (AMD EPYC, Intel Xeon).", "levels of the glass in our DFT code, once with HSE06 and twice with dielectric-dependent PBE0, 6 runs (104 atoms): 344 to 801 s each on 16 vCPUs (AMD EPYC).", "melt and quench of the film with PET-MAD, 16 runs (142 atoms): 1,594 to 2,829 s each on 4 vCPUs (AMD EPYC).", "relaxation of the sheet on the film with PET-MAD and D3, 16 runs (178 atoms): 374 to 733 s each on 4 vCPUs (AMD EPYC).", "r²SCAN+rVV10 relaxation of the stack in our DFT code, 16 runs (178 atoms): 95 to 278 s each on 16 vCPUs (AMD EPYC, Intel Xeon)."]}